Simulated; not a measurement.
{"formula": "CsK2IrH6", "space_group": "Fm-3m", "property": "refractive index and optical absorption", "method": {"name": "r²SCAN with spin–orbit coupling, by independent particles, with the shift that would give HSE06's gap without the coupling, and without excitons, local fields or phonons", "program": "dft", "known_error": "In our tests it missed 15 measured gaps of compounds of Tl, Pb or Bi by 0.4 eV on average, mostly too low, and eight refractive indices were 4% too high."}, "notes": ["Each transition is smeared by 0.1 eV, which limits how well an onset is placed.", "If this gap lies between the filled and the empty d levels of Ir, excitations within that shell can absorb light far below it.", "The onsets share the error of HSE06's gap. In our tests on nine compounds of Pd, Pt or Ir without moments, none an oxide, fluoride or chloride, HSE06 missed the measured gap by 0.3 eV on average, either way.", "The remaining notes are on the crystal's structure and ground state.", "The gap in r²SCAN is typically 20 to 30% too narrow, by our tests.", "With spin–orbit coupling a gap in r²SCAN is usually too narrow, so it needn't be nearer the real one than the gap without."], "values": {"refractive_index_at_long_wavelengths": 1.84, "electronic_permittivity": 3.39, "refractive_index_at_589_nm": 1.89, "abbe_number": 25, "onset_of_direct_absorption_at_1_per_μm_eV": 4.52, "onset_above_band_gap_eV": 0.15, "onset_of_direct_absorption_at_10_per_μm_eV": 5.24, "direct_absorption_at_589_nm_per_μm": 0, "efficiency_of_an_ideal_solar_cell_0.5_μm_thick_by_direct_absorption_percent": 0.0}, "structure": {"cell": {"a": 8.717}, "sites": [["Cs", "4a", 0, 0, 0], ["K", "8c", 0.25, 0.25, 0.25], ["Ir", "4b", 0.5, 0.5, 0.5], ["H", "24e", 0.3092, 0, 0]], "relaxed_in": "r²SCAN", "starting_structure": "a calculated one from the Alexandria database"}, "ground_state": {"method": "r²SCAN", "program": "dft", "energy_above_hull_meV_per_atom": 43, "magnetic_order": "none"}, "notes_on_the_results": {"notes": ["Every transition is moved up by 0.82 eV, which without the coupling would make the least direct gap 4.73 eV, as in HSE06. The coupling narrows r²SCAN's least direct gap by 0.35 eV, to 3.56 eV, which the shift makes 4.38 eV. It narrows r²SCAN's band gap by 0.36 eV, and the same change turns the 4.72 eV in HSE06 into 4.37 eV.", "Up to 11 eV, the mean ε₂, smoothed by 0.1 eV, has a peak of 7.3 at 6.3 eV.", "Without the coupling, by the same functional and shift, absorption would reach 1 per μm at 4.94 eV, which is 0.22 eV above its band gap of 4.72 eV; the index at 589 nm would be 1.89; the Abbe number would be 25.0; a film's efficiency would be 0.0%."]}, "run_times": {"this_property": ["HSE06 single point with band energies (10 atoms, 3×3×3 k-mesh, bands at 4 k-points): 8 s on 16 vCPUs (Intel Xeon).", "r²SCAN+SOC single point with band energies (10 atoms, 4×4×4 k-mesh, with a search for the band edges over many further k-points): 7 s on 16 vCPUs (Intel Xeon).", "r²SCAN+SOC single point with independent-particle optics (10 atoms, 5×5×5 k-mesh, 30×30×30 k-mesh for the optics, 130 bands): 3.3 min on 16 vCPUs (Intel Xeon).", "r²SCAN single point with independent-particle optics (10 atoms, 5×5×5 k-mesh, 30×30×30 k-mesh for the optics, 65 bands): 36 s on 16 vCPUs (Intel Xeon).", "r²SCAN single point with independent-particle optics (10 atoms, 5×5×5 k-mesh, 65 bands, k·p interpolation between the k-points): 14 s on 4 vCPUs (Intel Xeon).", "Together these used 67 vCPU-minutes."]}}